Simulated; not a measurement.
{"material": "amorphous Ti₀.₉Zn₀.₁O₁.₉ on GaN", "family": "amorphous insulators on GaN and silicon carbide", "design": {"channel": "GaN", "host": "Ti", "guest": "Zn", "share": 0.1, "nitrogen": 0}, "what": "one periodic stack of amorphous Ti₀.₉Zn₀.₁O₁.₉ and GaN(0001), with two interfaces", "formula": "Ga120Ti35Zn4H18N120O83", "method": "Quenched from the melt with the learned potential PET-MAD, and partly relaxed in r²SCAN with the channel's inner planes held. The barriers use this stack's line-up, HSE06 edges for the channel, and dielectric-dependent PBE0 edges for the vibrating glass. The channel is two mirrored halves, whose backs are capped with hydrogen and face each other across a gap.", "check_against_measurements": {"summary": "Barriers for holes were compared with 18 photoemission values from three groups, mostly of simple oxides on GaN. A change of insulator within one group's values was 0.63 eV off, against 1.03 eV for predicting no change, but among the metal oxides alone it was hardly better than predicting no change. Barriers for electrons failed the same check (1.6 eV off, no better than no change), and oxynitrides, the interface's own dipole and the other properties are unchecked.", "properties": {"barrier for holes": {"bar": "missed, with an error in a change of 0.63 eV, where 0.5 was allowed and predicting no change gives 1.03", "least_change_taken_as_resolved": "0.65 eV"}}, "failed": {"barrier for electrons": "an error in a change of 1.63 eV, against a bar of 0.50 and 1.60 for predicting no change"}}, "known_limit": "Against 12 measured cases on GaN and SiC, ten of this method's conduction edges were within about 0.8 eV, as often high as low. MgO's was about 3 eV too low, and that of an oxide of Al and Ti 1.5 eV too high. So a change in the barrier for electrons between insulators was no better than predicting none.", "caveats": ["By our own rule, a cell is partly crystallised if its cations' strongest Bragg peak is over half a perfect crystal's. Glassy ones have 0.15 to 0.4 of it, and some lie between.", "The hybrid's gaps of these glasses can miss those of real films by about 2 eV either way. Silica's is 9.9 eV against a measured 8.9 (Afanas'ev and Stesmans, 2000), and MgO's barriers on GaN are 2.3 eV for holes and 0.1 for electrons, against a measured 1.2 and 2.8 (Supardan and colleagues, 2019)."], "against_photoemission": "This very pair wasn't compared. In the check's TiO₂ on GaN, the insulator's conduction edge over the channel's valence edge is 0.53 eV above one group's measured value, and the barrier for holes is 0.34 eV above one group's measured value. This design may miss by another amount.", "quench_ps": 13.8, "partly_crystallised": false, "strongest_bragg_peak_of_the_cations": 0.327, "barriers_ev": {"electrons": 0.556, "holes": 0.905}, "r2scan_gap_at_one_k_point_ev": 2.242, "largest_force_left_ev_angstrom": 0.13, "structure_from_learned_potential": {"lattice_angstrom": [[9.567, 5.524, 0.0], [-9.567, 5.524, 0.0], [0.0, 0.0, 46.386]], "sites_fractional": [["Ga", 0.0014, 0.5002, 0.604], ["Ga", 0.1725, 0.8373, 0.607], ["Ga", 0.0043, 0.0044, 0.6048], ["Ga", 0.1671, 0.3324, 0.6047], ["Ga", 0.3359, 0.6677, 0.5982], ["Ga", 0.3356, 0.1697, 0.6045], ["Ga", 0.5057, 0.4982, 0.6069], ["Ga", 0.6735, 0.8343, 0.605], ["Ga", 0.5066, 0.0062, 0.6068], ["Ga", 0.6737, 0.3388, 0.6041], ["Ga", 0.8361, 0.6674, 0.6036], ["Ga", 0.836, 0.1694, 0.6045], ["N", 0.1695, 0.6695, 0.5911], ["N", 0.3386, 0.0025, 0.5921], ["N", 0.1688, 0.1683, 0.5903], ["N", 0.3379, 0.5005, 0.592], ["N", 0.5049, 0.8359, 0.5922], ["N", 0.5031, 0.3332, 0.5907], ["N", 0.6671, 0.6653, 0.5908], ["N", 0.8363, 0.0028, 0.5909], ["N", 0.6704, 0.1703, 0.5909], ["N", 0.8389, 0.5041, 0.5897], ["N", 0.0066, 0.837, 0.5914], ["N", 0.0035, 0.3357, 0.59], ["Ga", 0.1651, 0.6671, 0.5484], ["Ga", 0.3342, 0.0004, 0.5497], ["Ga", 0.1667, 0.1664, 0.5487], ["Ga", 0.3341, 0.498, 0.5487], ["Ga", 0.5027, 0.8359, 0.5487], ["Ga", 0.5004, 0.3332, 0.5491], ["Ga", 0.6663, 0.6659, 0.5491], ["Ga", 0.8343, 0.0009, 0.549], ["Ga", 0.6673, 0.1675, 0.5491], ["Ga", 0.8337, 0.5003, 0.5483], ["Ga", 0.0013, 0.8341, 0.5493], ["Ga", 0.0002, 0.3333, 0.5487], ["N", 0.0, 0.5, 0.5351], ["N", 0.1667, 0.8333, 0.5351], ["N", 0.0, 0.0, 0.5351], ["N", 0.1667, 0.3333, 0.5351], ["N", 0.3333, 0.6667, 0.5351], ["N", 0.3333, 0.1667, 0.5351], ["N", 0.5, 0.5, 0.5351], ["N", 0.6667, 0.8333, 0.5351], ["N", 0.5, 0.0, 0.5351], ["N", 0.6667, 0.3333, 0.5351], ["N", 0.8333, 0.6667, 0.5351], ["N", 0.8333, 0.1667, 0.5351], ["Ga", 0.0, 0.5, 0.4929], ["Ga", 0.1667, 0.8333, 0.4929], ["Ga", 0.0, 0.0, 0.4929], ["Ga", 0.1667, 0.3333, 0.4929], ["Ga", 0.3333, 0.6667, 0.4929], ["Ga", 0.3333, 0.1667, 0.4929], ["Ga", 0.5, 0.5, 0.4929], ["Ga", 0.6667, 0.8333, 0.4929], ["Ga", 0.5, 0.0, 0.4929], ["Ga", 0.6667, 0.3333, 0.4929], ["Ga", 0.8333, 0.6667, 0.4929], ["Ga", 0.8333, 0.1667, 0.4929], ["N", 0.1667, 0.6667, 0.4791], ["N", 0.3333, 1.0, 0.4791], ["N", 0.1667, 0.1667, 0.4791], ["N", 0.3333, 0.5, 0.4791], ["N", 0.5, 0.8333, 0.4791], ["N", 0.5, 0.3333, 0.4791], ["N", 0.6667, 0.6667, 0.4791], ["N", 0.8333, 1.0, 0.4791], ["N", 0.6667, 0.1667, 0.4791], ["N", 0.8333, 0.5, 0.4791], ["N", 0.0, 0.8333, 0.4791], ["N", 1.0, 0.3333, 0.4791], ["Ga", 0.1667, 0.6667, 0.4369], ["Ga", 0.3333, 1.0, 0.4369], ["Ga", 0.1667, 0.1667, 0.4369], ["Ga", 0.3333, 0.5, 0.4369], ["Ga", 0.5, 0.8333, 0.4369], ["Ga", 0.5, 0.3333, 0.4369], ["Ga", 0.6667, 0.6667, 0.4369], ["Ga", 0.8333, 1.0, 0.4369], ["Ga", 0.6667, 0.1667, 0.4369], ["Ga", 0.8333, 0.5, 0.4369], ["Ga", 0.0, 0.8333, 0.4369], ["Ga", 1.0, 0.3333, 0.4369], ["N", 0.0, 0.5, 0.4231], ["N", 0.1667, 0.8333, 0.4231], ["N", 0.0, 0.0, 0.4231], ["N", 0.1667, 0.3333, 0.4231], ["N", 0.3333, 0.6667, 0.4231], ["N", 0.3333, 0.1667, 0.4231], ["N", 0.5, 0.5, 0.4231], ["N", 0.6667, 0.8333, 0.4231], ["N", 0.5, 0.0, 0.4231], ["N", 0.6667, 0.3333, 0.4231], ["N", 0.8333, 0.6667, 0.4231], ["N", 0.8333, 0.1667, 0.4231], ["Ga", 0.0, 0.5, 0.3809], ["Ga", 0.1667, 0.8333, 0.3809], ["Ga", 0.0, 0.0, 0.3809], ["Ga", 0.1667, 0.3333, 0.3809], ["Ga", 0.3333, 0.6667, 0.3809], ["Ga", 0.3333, 0.1667, 0.3809], ["Ga", 0.5, 0.5, 0.3809], ["Ga", 0.6667, 0.8333, 0.3809], ["Ga", 0.5, 0.0, 0.3809], ["Ga", 0.6667, 0.3333, 0.3809], ["Ga", 0.8333, 0.6667, 0.3809], ["Ga", 0.8333, 0.1667, 0.3809], ["N", 0.1667, 0.6667, 0.3671], ["N", 0.3333, 1.0, 0.3671], ["N", 0.1667, 0.1667, 0.3671], ["N", 0.3333, 0.5, 0.3671], ["N", 0.5, 0.8333, 0.3671], ["N", 0.5, 0.3333, 0.3671], ["N", 0.6667, 0.6667, 0.3671], ["N", 0.8333, 1.0, 0.3671], ["N", 0.6667, 0.1667, 0.3671], ["N", 0.8333, 0.5, 0.3671], ["N", 0.0, 0.8333, 0.3671], ["N", 1.0, 0.3333, 0.3671], ["H", 0.3333, 1.0, 0.3451], ["H", 0.1667, 0.1667, 0.3451], ["H", 0.3333, 0.5, 0.3451], ["H", 0.5, 0.8333, 0.3451], ["H", 0.6667, 0.6667, 0.3451], ["H", 0.6667, 0.1667, 0.3451], ["H", 0.8333, 0.5, 0.3451], ["H", 0.0, 0.8333, 0.3451], ["H", 1.0, 0.3333, 0.3451], ["Ga", 0.9964, 0.4988, 0.0001], ["Ga", 0.163, 0.8344, 0.9989], ["Ga", 0.9978, 0.0006, 0.0013], ["Ga", 0.1642, 0.3326, 0.0002], ["Ga", 0.3265, 0.6665, 0.9991], ["Ga", 0.3295, 0.1664, 0.0003], ["Ga", 0.4932, 0.4975, 0.0002], ["Ga", 0.6589, 0.8364, 0.997], ["Ga", 0.4979, 0.0047, 0.0001], ["Ga", 0.6654, 0.3358, 0.0011], ["Ga", 0.8293, 0.6674, 0.0007], ["Ga", 0.826, 0.1634, 0.9991], ["N", 0.1609, 0.6677, 0.0134], ["N", 0.3287, 0.9992, 0.0136], ["N", 0.1651, 0.1677, 0.0145], ["N", 0.3275, 0.502, 0.0139], ["N", 0.4936, 0.834, 0.013], ["N", 0.4963, 0.3329, 0.0145], ["N", 0.66, 0.6691, 0.0122], ["N", 0.828, 0.9977, 0.0128], ["N", 0.6658, 0.1687, 0.0145], ["N", 0.8319, 0.5018, 0.014], ["N", 0.9978, 0.833, 0.0141], ["N", 0.995, 0.3296, 0.0137], ["Ga", 0.1662, 0.6671, 0.0555], ["Ga", 0.3327, 0.9997, 0.0557], ["Ga", 0.167, 0.1672, 0.0562], ["Ga", 0.3323, 0.5004, 0.0558], ["Ga", 0.4993, 0.8333, 0.0553], ["Ga", 0.4995, 0.3332, 0.0561], ["Ga", 0.6655, 0.6675, 0.0551], ["Ga", 0.8321, 0.9995, 0.0553], ["Ga", 0.6671, 0.167, 0.0561], ["Ga", 0.8335, 0.5002, 0.056], ["Ga", 0.0004, 0.8331, 0.0559], ["Ga", 0.9993, 0.3325, 0.0556], ["N", 0.0, 0.5, 0.0698], ["N", 0.1667, 0.8333, 0.0698], ["N", 0.0, 0.0, 0.0698], ["N", 0.1667, 0.3333, 0.0698], ["N", 0.3333, 0.6667, 0.0698], ["N", 0.3333, 0.1667, 0.0698], ["N", 0.5, 0.5, 0.0698], ["N", 0.6667, 0.8333, 0.0698], ["N", 0.5, 0.0, 0.0698], ["N", 0.6667, 0.3333, 0.0698], ["N", 0.8333, 0.6667, 0.0698], ["N", 0.8333, 0.1667, 0.0698], ["Ga", 0.0, 0.5, 0.112], ["Ga", 0.1667, 0.8333, 0.112], ["Ga", 0.0, 0.0, 0.112], ["Ga", 0.1667, 0.3333, 0.112], ["Ga", 0.3333, 0.6667, 0.112], ["Ga", 0.3333, 0.1667, 0.112], ["Ga", 0.5, 0.5, 0.112], ["Ga", 0.6667, 0.8333, 0.112], ["Ga", 0.5, 0.0, 0.112], ["Ga", 0.6667, 0.3333, 0.112], ["Ga", 0.8333, 0.6667, 0.112], ["Ga", 0.8333, 0.1667, 0.112], ["N", 0.1667, 0.6667, 0.1258], ["N", 0.3333, 1.0, 0.1258], ["N", 0.1667, 0.1667, 0.1258], ["N", 0.3333, 0.5, 0.1258], ["N", 0.5, 0.8333, 0.1258], ["N", 0.5, 0.3333, 0.1258], ["N", 0.6667, 0.6667, 0.1258], ["N", 0.8333, 1.0, 0.1258], ["N", 0.6667, 0.1667, 0.1258], ["N", 0.8333, 0.5, 0.1258], ["N", 0.0, 0.8333, 0.1258], ["N", 1.0, 0.3333, 0.1258], ["Ga", 0.1667, 0.6667, 0.168], ["Ga", 0.3333, 1.0, 0.168], ["Ga", 0.1667, 0.1667, 0.168], ["Ga", 0.3333, 0.5, 0.168], ["Ga", 0.5, 0.8333, 0.168], ["Ga", 0.5, 0.3333, 0.168], ["Ga", 0.6667, 0.6667, 0.168], ["Ga", 0.8333, 1.0, 0.168], ["Ga", 0.6667, 0.1667, 0.168], ["Ga", 0.8333, 0.5, 0.168], ["Ga", 0.0, 0.8333, 0.168], ["Ga", 1.0, 0.3333, 0.168], ["N", 0.0, 0.5, 0.1818], ["N", 0.1667, 0.8333, 0.1818], ["N", 0.0, 0.0, 0.1818], ["N", 0.1667, 0.3333, 0.1818], ["N", 0.3333, 0.6667, 0.1818], ["N", 0.3333, 0.1667, 0.1818], ["N", 0.5, 0.5, 0.1818], ["N", 0.6667, 0.8333, 0.1818], ["N", 0.5, 0.0, 0.1818], ["N", 0.6667, 0.3333, 0.1818], ["N", 0.8333, 0.6667, 0.1818], ["N", 0.8333, 0.1667, 0.1818], ["Ga", 0.0, 0.5, 0.224], ["Ga", 0.1667, 0.8333, 0.224], ["Ga", 0.0, 0.0, 0.224], ["Ga", 0.1667, 0.3333, 0.224], ["Ga", 0.3333, 0.6667, 0.224], ["Ga", 0.3333, 0.1667, 0.224], ["Ga", 0.5, 0.5, 0.224], ["Ga", 0.6667, 0.8333, 0.224], ["Ga", 0.5, 0.0, 0.224], ["Ga", 0.6667, 0.3333, 0.224], ["Ga", 0.8333, 0.6667, 0.224], ["Ga", 0.8333, 0.1667, 0.224], ["N", 0.1667, 0.6667, 0.2378], ["N", 0.3333, 1.0, 0.2378], ["N", 0.1667, 0.1667, 0.2378], ["N", 0.3333, 0.5, 0.2378], ["N", 0.5, 0.8333, 0.2378], ["N", 0.5, 0.3333, 0.2378], ["N", 0.6667, 0.6667, 0.2378], ["N", 0.8333, 1.0, 0.2378], ["N", 0.6667, 0.1667, 0.2378], ["N", 0.8333, 0.5, 0.2378], ["N", 0.0, 0.8333, 0.2378], ["N", 1.0, 0.3333, 0.2378], ["H", 0.3333, 1.0, 0.2598], ["H", 0.1667, 0.1667, 0.2598], ["H", 0.3333, 0.5, 0.2598], ["H", 0.5, 0.8333, 0.2598], ["H", 0.6667, 0.6667, 0.2598], ["H", 0.6667, 0.1667, 0.2598], ["H", 0.8333, 0.5, 0.2598], ["H", 0.0, 0.8333, 0.2598], ["H", 1.0, 0.3333, 0.2598], ["Ti", 0.1962, 0.8505, 0.6835], ["O", 0.1769, 0.0037, 0.6885], ["O", 0.8669, 0.5338, 0.9115], ["O", 0.8843, 0.1115, 0.7482], ["Ti", 0.1921, 0.1631, 0.6702], ["O", 0.2865, 0.3489, 0.7543], ["O", 0.4097, 0.8813, 0.9201], ["O", 0.8263, 0.1682, 0.9583], ["O", 0.6043, 0.4766, 0.8552], ["O", 0.1471, 0.4731, 0.8585], ["O", 0.8174, 0.8663, 0.7605], ["Ti", 0.7591, 0.9445, 0.7246], ["O", 0.7002, 0.3807, 0.6428], ["O", 0.2947, 0.4493, 0.9108], ["Ti", 0.8406, 0.6756, 0.9244], ["O", 0.9796, 0.3446, 0.9075], ["Ti", 0.4658, 0.303, 0.8354], ["O", 0.0719, 0.3887, 0.7377], ["Ti", 0.3804, 0.7587, 0.7236], ["O", 0.3278, 0.161, 0.9597], ["O", 0.2097, 0.8344, 0.6454], ["O", 0.1364, 0.9246, 0.8447], ["O", 0.4108, 0.153, 0.861], ["Ti", 0.8666, 0.4817, 0.7715], ["O", 0.0309, 0.0567, 0.8646], ["Ti", 0.9905, 0.32, 0.9458], ["O", 0.9991, 0.4925, 0.6436], ["O", 0.7375, 0.0938, 0.704], ["O", 0.2972, 0.2991, 0.8614], ["O", 0.0036, 0.4752, 0.9608], ["Ti", 0.8572, 0.8395, 0.6616], ["O", 0.148, 0.3204, 0.6439], ["Ti", 0.7762, 0.5044, 0.8385], ["O", 0.7136, 0.5022, 0.6895], ["O", 0.2987, 0.672, 0.9597], ["Ti", 0.1947, 0.7287, 0.7892], ["O", 0.3283, 0.5726, 0.7145], ["O", 0.921, 0.4061, 0.693], ["O", 0.8431, 0.6181, 0.7499], ["Ti", 0.5912, 0.9096, 0.8566], ["O", 0.2012, 0.7231, 0.712], ["O", 0.8161, 0.5876, 0.8022], ["O", 0.5767, 0.8331, 0.7257], ["Ti", 0.921, 0.8839, 0.8499], ["O", 0.403, 0.8823, 0.8626], ["O", 0.8953, 0.3834, 0.8039], ["Ti", 0.2563, 0.2997, 0.7914], ["O", 0.9876, 0.8458, 0.9134], ["O", 0.1037, 0.6645, 0.8246], ["O", 0.9997, 0.7018, 0.6859], ["Ti", 0.9971, 0.3262, 0.6622], ["O", 0.5374, 0.82, 0.8189], ["Ti", 0.1271, 0.9829, 0.9362], ["O", 0.8917, 0.4576, 0.8568], ["O", 0.6531, 0.3459, 0.9618], ["Ti", 0.4339, 0.0298, 0.8869], ["O", 0.5107, 0.4732, 0.6454], ["Ti", 0.7339, 0.1929, 0.8131], ["Zn", 0.4883, 0.9185, 0.7912], ["Ti", 0.2105, 0.1125, 0.8773], ["O", 0.6191, 0.1088, 0.7856], ["O", 0.2562, 0.5985, 0.8015], ["O", 0.6573, 0.0874, 0.8467], ["O", 0.1481, 0.6709, 0.8975], ["Ti", 0.2957, 0.4582, 0.8737], ["O", 0.5795, 0.1468, 0.9108], ["Ti", 0.8944, 0.2615, 0.7248], ["O", 0.8544, 0.68, 0.6431], ["O", 0.4575, 0.3116, 0.9171], ["O", 0.3284, 0.178, 0.8082], ["O", 0.0456, 0.2521, 0.6945], ["Ti", 0.65, 0.6538, 0.8714], ["O", 0.3059, 0.9206, 0.8022], ["Ti", 0.1818, 0.9838, 0.8065], ["O", 0.4094, 0.9149, 0.6964], ["Zn", 0.4351, 0.6203, 0.8166], ["O", 0.8472, 0.1086, 0.8077], ["O", 0.4634, 0.6161, 0.8623], ["O", 0.7152, 0.8322, 0.6431], ["O", 0.535, 0.2041, 0.6843], ["O", 0.8403, 0.6867, 0.8583], ["Ti", 0.918, 0.0393, 0.7834], ["O", 0.0072, 0.9997, 0.6453], ["Ti", 0.5699, 0.0652, 0.6818], ["O", 0.3173, 0.183, 0.6436], ["Ti", 0.0896, 0.4701, 0.8209], ["O", 0.4409, 0.4592, 0.9625], ["O", 0.1742, 0.8468, 0.9572], ["O", 0.3042, 0.3036, 0.6945], ["Ti", 0.5166, 0.217, 0.9415], ["O", 0.0245, 0.9976, 0.9625], ["Zn", 0.1958, 0.7807, 0.8591], ["O", 0.6361, 0.8754, 0.9586], ["O", 0.5503, 0.0167, 0.6446], ["Ti", 0.9832, 0.4964, 0.8919], ["Ti", 0.8747, 0.5405, 0.6699], ["O", 0.5195, 0.0536, 0.9616], ["O", 0.6359, 0.9444, 0.8966], ["Ti", 0.568, 0.3772, 0.6683], ["Ti", 0.2289, 0.385, 0.72], ["O", 0.8544, 0.1915, 0.6439], ["O", 0.0525, 0.5875, 0.7655], ["O", 0.1726, 0.1489, 0.9136], ["O", 0.8301, 0.6744, 0.9617], ["O", 0.3557, 0.7893, 0.7614], ["Zn", 0.0547, 0.5503, 0.7221], ["O", 0.1074, 0.0998, 0.7847], ["O", 0.9149, 0.8893, 0.8111], ["O", 0.8078, 0.3394, 0.7461], ["O", 0.4193, 0.4359, 0.8112], ["O", 0.2618, 0.989, 0.9002], ["Ti", 0.329, 0.3357, 0.9372], ["Ti", 0.2464, 0.7528, 0.9342], ["O", 0.734, 0.8416, 0.8576], ["O", 0.8338, 0.8818, 0.6984], ["O", 0.1452, 0.3096, 0.9599], ["O", 0.0753, 0.8307, 0.7794], ["Ti", 0.6072, 0.9824, 0.9341], ["Ti", 0.8824, 0.7492, 0.776], ["O", 0.6362, 0.3197, 0.8232], ["O", 0.6756, 0.6541, 0.9083], ["O", 0.1261, 0.336, 0.807]]}, "structure_after_r2scan": {"lattice_angstrom": [[9.567, 5.524, 0.0], [-9.567, 5.524, 0.0], [0.0, 0.0, 46.386]], "sites_fractional": [["Ga", 0.0006, 0.498, 0.6042], ["Ga", 0.1733, 0.8337, 0.6063], ["Ga", 0.0064, 0.0039, 0.6049], ["Ga", 0.1671, 0.3346, 0.6051], ["Ga", 0.3364, 0.6669, 0.5987], ["Ga", 0.3375, 0.1678, 0.6048], ["Ga", 0.5051, 0.4957, 0.6074], ["Ga", 0.6744, 0.8332, 0.6051], ["Ga", 0.5066, 0.0039, 0.6071], ["Ga", 0.6731, 0.3361, 0.6038], ["Ga", 0.8372, 0.666, 0.6045], ["Ga", 0.8361, 0.1676, 0.6045], ["N", 0.1689, 0.666, 0.5907], ["N", 0.3387, 0.0001, 0.5919], ["N", 0.1709, 0.1695, 0.5912], ["N", 0.3392, 0.5002, 0.592], ["N", 0.506, 0.8348, 0.5922], ["N", 0.5035, 0.3318, 0.5906], ["N", 0.6681, 0.6636, 0.5914], ["N", 0.8384, 0.0013, 0.591], ["N", 0.6699, 0.1676, 0.5909], ["N", 0.8383, 0.5031, 0.59], ["N", 0.0069, 0.8357, 0.5918], ["N", 0.0024, 0.3341, 0.5898], ["Ga", 0.1651, 0.6665, 0.5484], ["Ga", 0.3343, 0.0002, 0.5497], ["Ga", 0.167, 0.1668, 0.5491], ["Ga", 0.3343, 0.4981, 0.5489], ["Ga", 0.5026, 0.8357, 0.5489], ["Ga", 0.5004, 0.3331, 0.5491], ["Ga", 0.6665, 0.6655, 0.5494], ["Ga", 0.8346, 0.0008, 0.5491], ["Ga", 0.6671, 0.167, 0.5491], ["Ga", 0.8337, 0.5005, 0.5485], ["Ga", 0.001, 0.8338, 0.5495], ["Ga", 0.0, 0.3333, 0.5487], ["N", 0.0, 0.5, 0.5351], ["N", 0.1667, 0.8333, 0.5351], ["N", 0.0, 0.0, 0.5351], ["N", 0.1667, 0.3333, 0.5351], ["N", 0.3333, 0.6667, 0.5351], ["N", 0.3333, 0.1667, 0.5351], ["N", 0.5, 0.5, 0.5351], ["N", 0.6667, 0.8333, 0.5351], ["N", 0.5, 0.0, 0.5351], ["N", 0.6667, 0.3333, 0.5351], ["N", 0.8333, 0.6667, 0.5351], ["N", 0.8333, 0.1667, 0.5351], ["Ga", 0.0, 0.5, 0.4929], ["Ga", 0.1667, 0.8333, 0.4929], ["Ga", 0.0, 0.0, 0.4929], ["Ga", 0.1667, 0.3333, 0.4929], ["Ga", 0.3333, 0.6667, 0.4929], ["Ga", 0.3333, 0.1667, 0.4929], ["Ga", 0.5, 0.5, 0.4929], ["Ga", 0.6667, 0.8333, 0.4929], ["Ga", 0.5, 0.0, 0.4929], ["Ga", 0.6667, 0.3333, 0.4929], ["Ga", 0.8333, 0.6667, 0.4929], ["Ga", 0.8333, 0.1667, 0.4929], ["N", 0.1667, 0.6667, 0.4791], ["N", 0.3333, 1.0, 0.4791], ["N", 0.1667, 0.1667, 0.4791], ["N", 0.3333, 0.5, 0.4791], ["N", 0.5, 0.8333, 0.4791], ["N", 0.5, 0.3333, 0.4791], ["N", 0.6667, 0.6667, 0.4791], ["N", 0.8333, 1.0, 0.4791], ["N", 0.6667, 0.1667, 0.4791], ["N", 0.8333, 0.5, 0.4791], ["N", 0.0, 0.8333, 0.4791], ["N", 1.0, 0.3333, 0.4791], ["Ga", 0.1667, 0.6667, 0.4369], ["Ga", 0.3333, 1.0, 0.4369], ["Ga", 0.1667, 0.1667, 0.4369], ["Ga", 0.3333, 0.5, 0.4369], ["Ga", 0.5, 0.8333, 0.4369], ["Ga", 0.5, 0.3333, 0.4369], ["Ga", 0.6667, 0.6667, 0.4369], ["Ga", 0.8333, 1.0, 0.4369], ["Ga", 0.6667, 0.1667, 0.4369], ["Ga", 0.8333, 0.5, 0.4369], ["Ga", 0.0, 0.8333, 0.4369], ["Ga", 1.0, 0.3333, 0.4369], ["N", 0.0, 0.5, 0.4231], ["N", 0.1667, 0.8333, 0.4231], ["N", 0.0, 0.0, 0.4231], ["N", 0.1667, 0.3333, 0.4231], ["N", 0.3333, 0.6667, 0.4231], ["N", 0.3333, 0.1667, 0.4231], ["N", 0.5, 0.5, 0.4231], ["N", 0.6667, 0.8333, 0.4231], ["N", 0.5, 0.0, 0.4231], ["N", 0.6667, 0.3333, 0.4231], ["N", 0.8333, 0.6667, 0.4231], ["N", 0.8333, 0.1667, 0.4231], ["Ga", 0.0, 0.5, 0.3809], ["Ga", 0.1667, 0.8333, 0.3809], ["Ga", 0.0, 0.0, 0.3809], ["Ga", 0.1667, 0.3333, 0.3809], ["Ga", 0.3333, 0.6667, 0.3809], ["Ga", 0.3333, 0.1667, 0.3809], ["Ga", 0.5, 0.5, 0.3809], ["Ga", 0.6667, 0.8333, 0.3809], ["Ga", 0.5, 0.0, 0.3809], ["Ga", 0.6667, 0.3333, 0.3809], ["Ga", 0.8333, 0.6667, 0.3809], ["Ga", 0.8333, 0.1667, 0.3809], ["N", 0.1667, 0.6667, 0.3671], ["N", 0.3333, 1.0, 0.3671], ["N", 0.1667, 0.1667, 0.3671], ["N", 0.3333, 0.5, 0.3671], ["N", 0.5, 0.8333, 0.3671], ["N", 0.5, 0.3333, 0.3671], ["N", 0.6667, 0.6667, 0.3671], ["N", 0.8333, 1.0, 0.3671], ["N", 0.6667, 0.1667, 0.3671], ["N", 0.8333, 0.5, 0.3671], ["N", 0.0, 0.8333, 0.3671], ["N", 1.0, 0.3333, 0.3671], ["H", 0.3333, 1.0, 0.3451], ["H", 0.1667, 0.1667, 0.3451], ["H", 0.3333, 0.5, 0.3451], ["H", 0.5, 0.8333, 0.3451], ["H", 0.6667, 0.6667, 0.3451], ["H", 0.6667, 0.1667, 0.3451], ["H", 0.8333, 0.5, 0.3451], ["H", 0.0, 0.8333, 0.3451], ["H", 1.0, 0.3333, 0.3451], ["Ga", 0.9984, 0.4999, 0.9996], ["Ga", 0.1621, 0.8328, 0.9995], ["Ga", 0.997, 0.9991, 0.0017], ["Ga", 0.1648, 0.3315, 0.0008], ["Ga", 0.3274, 0.6659, 0.0001], ["Ga", 0.3294, 0.1652, 0.0006], ["Ga", 0.4931, 0.4965, 0.9998], ["Ga", 0.6582, 0.8366, 0.9967], ["Ga", 0.4971, 0.0024, 0.0003], ["Ga", 0.6637, 0.3333, 0.0006], ["Ga", 0.8277, 0.6661, 0.0009], ["Ga", 0.8288, 0.1656, 0.0005], ["N", 0.1616, 0.6675, 0.0138], ["N", 0.328, 0.9979, 0.0138], ["N", 0.1646, 0.166, 0.0147], ["N", 0.3285, 0.5008, 0.014], ["N", 0.494, 0.8335, 0.0134], ["N", 0.4965, 0.3324, 0.0144], ["N", 0.6589, 0.6688, 0.0122], ["N", 0.8277, 0.9971, 0.013], ["N", 0.6646, 0.1672, 0.0144], ["N", 0.8316, 0.4997, 0.0134], ["N", 0.9966, 0.8309, 0.0142], ["N", 0.9978, 0.3329, 0.0141], ["Ga", 0.166, 0.6669, 0.0557], ["Ga", 0.3326, 0.9995, 0.0558], ["Ga", 0.1669, 0.167, 0.0563], ["Ga", 0.3327, 0.5003, 0.0559], ["Ga", 0.4996, 0.8334, 0.0554], ["Ga", 0.4996, 0.3333, 0.056], ["Ga", 0.665, 0.6675, 0.055], ["Ga", 0.8318, 0.9991, 0.0555], ["Ga", 0.6665, 0.1668, 0.0561], ["Ga", 0.8335, 0.4997, 0.0557], ["Ga", 0.0002, 0.8328, 0.0561], ["Ga", 0.9999, 0.3334, 0.0559], ["N", 0.0, 0.5, 0.0698], ["N", 0.1667, 0.8333, 0.0698], ["N", 0.0, 0.0, 0.0698], ["N", 0.1667, 0.3333, 0.0698], ["N", 0.3333, 0.6667, 0.0698], ["N", 0.3333, 0.1667, 0.0698], ["N", 0.5, 0.5, 0.0698], ["N", 0.6667, 0.8333, 0.0698], ["N", 0.5, 0.0, 0.0698], ["N", 0.6667, 0.3333, 0.0698], ["N", 0.8333, 0.6667, 0.0698], ["N", 0.8333, 0.1667, 0.0698], ["Ga", 0.0, 0.5, 0.112], ["Ga", 0.1667, 0.8333, 0.112], ["Ga", 0.0, 0.0, 0.112], ["Ga", 0.1667, 0.3333, 0.112], ["Ga", 0.3333, 0.6667, 0.112], ["Ga", 0.3333, 0.1667, 0.112], ["Ga", 0.5, 0.5, 0.112], ["Ga", 0.6667, 0.8333, 0.112], ["Ga", 0.5, 0.0, 0.112], ["Ga", 0.6667, 0.3333, 0.112], ["Ga", 0.8333, 0.6667, 0.112], ["Ga", 0.8333, 0.1667, 0.112], ["N", 0.1667, 0.6667, 0.1258], ["N", 0.3333, 1.0, 0.1258], ["N", 0.1667, 0.1667, 0.1258], ["N", 0.3333, 0.5, 0.1258], ["N", 0.5, 0.8333, 0.1258], ["N", 0.5, 0.3333, 0.1258], ["N", 0.6667, 0.6667, 0.1258], ["N", 0.8333, 1.0, 0.1258], ["N", 0.6667, 0.1667, 0.1258], ["N", 0.8333, 0.5, 0.1258], ["N", 0.0, 0.8333, 0.1258], ["N", 1.0, 0.3333, 0.1258], ["Ga", 0.1667, 0.6667, 0.168], ["Ga", 0.3333, 1.0, 0.168], ["Ga", 0.1667, 0.1667, 0.168], ["Ga", 0.3333, 0.5, 0.168], ["Ga", 0.5, 0.8333, 0.168], ["Ga", 0.5, 0.3333, 0.168], ["Ga", 0.6667, 0.6667, 0.168], ["Ga", 0.8333, 1.0, 0.168], ["Ga", 0.6667, 0.1667, 0.168], ["Ga", 0.8333, 0.5, 0.168], ["Ga", 0.0, 0.8333, 0.168], ["Ga", 1.0, 0.3333, 0.168], ["N", 0.0, 0.5, 0.1818], ["N", 0.1667, 0.8333, 0.1818], ["N", 0.0, 0.0, 0.1818], ["N", 0.1667, 0.3333, 0.1818], ["N", 0.3333, 0.6667, 0.1818], ["N", 0.3333, 0.1667, 0.1818], ["N", 0.5, 0.5, 0.1818], ["N", 0.6667, 0.8333, 0.1818], ["N", 0.5, 0.0, 0.1818], ["N", 0.6667, 0.3333, 0.1818], ["N", 0.8333, 0.6667, 0.1818], ["N", 0.8333, 0.1667, 0.1818], ["Ga", 0.0, 0.5, 0.224], ["Ga", 0.1667, 0.8333, 0.224], ["Ga", 0.0, 0.0, 0.224], ["Ga", 0.1667, 0.3333, 0.224], ["Ga", 0.3333, 0.6667, 0.224], ["Ga", 0.3333, 0.1667, 0.224], ["Ga", 0.5, 0.5, 0.224], ["Ga", 0.6667, 0.8333, 0.224], ["Ga", 0.5, 0.0, 0.224], ["Ga", 0.6667, 0.3333, 0.224], ["Ga", 0.8333, 0.6667, 0.224], ["Ga", 0.8333, 0.1667, 0.224], ["N", 0.1667, 0.6667, 0.2378], ["N", 0.3333, 1.0, 0.2378], ["N", 0.1667, 0.1667, 0.2378], ["N", 0.3333, 0.5, 0.2378], ["N", 0.5, 0.8333, 0.2378], ["N", 0.5, 0.3333, 0.2378], ["N", 0.6667, 0.6667, 0.2378], ["N", 0.8333, 1.0, 0.2378], ["N", 0.6667, 0.1667, 0.2378], ["N", 0.8333, 0.5, 0.2378], ["N", 0.0, 0.8333, 0.2378], ["N", 1.0, 0.3333, 0.2378], ["H", 0.3333, 1.0, 0.2598], ["H", 0.1667, 0.1667, 0.2598], ["H", 0.3333, 0.5, 0.2598], ["H", 0.5, 0.8333, 0.2598], ["H", 0.6667, 0.6667, 0.2598], ["H", 0.6667, 0.1667, 0.2598], ["H", 0.8333, 0.5, 0.2598], ["H", 0.0, 0.8333, 0.2598], ["H", 1.0, 0.3333, 0.2598], ["Ti", 0.2005, 0.8169, 0.6824], ["O", 0.1833, 0.972, 0.69], ["O", 0.8458, 0.5133, 0.913], ["O", 0.8744, 0.094, 0.748], ["Ti", 0.1955, 0.1194, 0.6706], ["O", 0.2631, 0.308, 0.7546], ["O", 0.3756, 0.8523, 0.9195], ["O", 0.8419, 0.1836, 0.9609], ["O", 0.5887, 0.4558, 0.8546], ["O", 0.132, 0.4527, 0.8576], ["O", 0.8053, 0.8483, 0.7586], ["Ti", 0.7547, 0.9284, 0.7237], ["O", 0.696, 0.3679, 0.6429], ["O", 0.2824, 0.4349, 0.9108], ["Ti", 0.8191, 0.6559, 0.9248], ["O", 0.9699, 0.3325, 0.908], ["Ti", 0.4503, 0.2819, 0.8351], ["O", 0.0638, 0.3756, 0.738], ["Ti", 0.3777, 0.726, 0.7221], ["O", 0.3254, 0.156, 0.9602], ["O", 0.2075, 0.816, 0.6443], ["O", 0.1101, 0.8852, 0.8403], ["O", 0.3915, 0.1317, 0.8614], ["Ti", 0.8506, 0.4602, 0.7704], ["O", 0.0204, 0.0272, 0.8646], ["Ti", 0.9981, 0.3237, 0.9462], ["O", 0.9889, 0.4867, 0.6435], ["O", 0.7267, 0.0757, 0.7041], ["O", 0.2841, 0.284, 0.8614], ["O", 0.0213, 0.4902, 0.9598], ["Ti", 0.8588, 0.8365, 0.6612], ["O", 0.1482, 0.3388, 0.6438], ["Ti", 0.758, 0.4805, 0.8377], ["O", 0.7059, 0.4898, 0.6891], ["O", 0.301, 0.6675, 0.9607], ["Ti", 0.1805, 0.6993, 0.7873], ["O", 0.3384, 0.5408, 0.7186], ["O", 0.9068, 0.3933, 0.6928], ["O", 0.8199, 0.5915, 0.7498], ["Ti", 0.5681, 0.8828, 0.855], ["O", 0.2105, 0.6647, 0.7014], ["O", 0.8021, 0.5668, 0.802], ["O", 0.5734, 0.8106, 0.7237], ["Ti", 0.9, 0.8581, 0.8482], ["O", 0.3779, 0.856, 0.8611], ["O", 0.8793, 0.3618, 0.8038], ["Ti", 0.239, 0.2696, 0.7919], ["O", 0.9678, 0.826, 0.9146], ["O", 0.0853, 0.6337, 0.8224], ["O", 0.0022, 0.6803, 0.6895], ["Ti", 0.9921, 0.3213, 0.6619], ["O", 0.5192, 0.7938, 0.8173], ["Ti", 0.1103, 0.9635, 0.9357], ["O", 0.8706, 0.4357, 0.8576], ["O", 0.6435, 0.3277, 0.9612], ["Ti", 0.409, 0.0013, 0.886], ["O", 0.5065, 0.4632, 0.6456], ["Ti", 0.7175, 0.1693, 0.8125], ["Zn", 0.4729, 0.8926, 0.7888], ["Ti", 0.1983, 0.1013, 0.8785], ["O", 0.6045, 0.0839, 0.7847], ["O", 0.2405, 0.5709, 0.7997], ["O", 0.6366, 0.0614, 0.8457], ["O", 0.1258, 0.6489, 0.8972], ["Ti", 0.2809, 0.4416, 0.8734], ["O", 0.5552, 0.1151, 0.9102], ["Ti", 0.8872, 0.2431, 0.7239], ["O", 0.8589, 0.679, 0.6444], ["O", 0.4482, 0.2966, 0.9165], ["O", 0.3165, 0.1536, 0.8081], ["O", 0.0223, 0.2399, 0.695], ["Ti", 0.6335, 0.6336, 0.8709], ["O", 0.2933, 0.889, 0.8001], ["Ti", 0.1728, 0.9575, 0.8049], ["O", 0.4019, 0.8967, 0.6975], ["Zn", 0.4193, 0.5939, 0.8151], ["O", 0.8317, 0.0871, 0.8079], ["O", 0.4475, 0.5969, 0.8612], ["O", 0.719, 0.8348, 0.6433], ["O", 0.5301, 0.1925, 0.6863], ["O", 0.8232, 0.6669, 0.8583], ["Ti", 0.9007, 0.0155, 0.7835], ["O", 0.018, 0.9985, 0.6459], ["Ti", 0.5606, 0.0507, 0.6828], ["O", 0.3324, 0.1696, 0.6444], ["Ti", 0.0734, 0.4435, 0.8199], ["O", 0.4414, 0.4528, 0.9621], ["O", 0.1618, 0.8311, 0.9577], ["O", 0.2703, 0.2626, 0.6951], ["Ti", 0.5052, 0.2005, 0.941], ["O", 0.0179, 0.987, 0.963], ["Zn", 0.1724, 0.7475, 0.8571], ["O", 0.627, 0.8675, 0.9582], ["O", 0.5419, 0.008, 0.6452], ["Ti", 0.9615, 0.4777, 0.8925], ["Ti", 0.8699, 0.5275, 0.671], ["O", 0.5049, 0.0357, 0.9612], ["O", 0.5998, 0.9102, 0.8951], ["Ti", 0.5635, 0.3623, 0.6676], ["Ti", 0.2119, 0.3579, 0.721], ["O", 0.8511, 0.183, 0.6436], ["O", 0.0373, 0.5689, 0.7628], ["O", 0.1602, 0.1361, 0.9146], ["O", 0.8135, 0.6594, 0.962], ["O", 0.3393, 0.7603, 0.7584], ["Zn", 0.0451, 0.5378, 0.7208], ["O", 0.0873, 0.0696, 0.787], ["O", 0.8746, 0.8557, 0.8098], ["O", 0.7971, 0.32, 0.7458], ["O", 0.4044, 0.4104, 0.8108], ["O", 0.2391, 0.9697, 0.8997], ["Ti", 0.3256, 0.3278, 0.9375], ["Ti", 0.2173, 0.7204, 0.9361], ["O", 0.7167, 0.8218, 0.8578], ["O", 0.8427, 0.8746, 0.6982], ["O", 0.1491, 0.3079, 0.9608], ["O", 0.0557, 0.8068, 0.7786], ["Ti", 0.567, 0.9468, 0.9324], ["Ti", 0.8645, 0.7275, 0.7751], ["O", 0.6194, 0.2956, 0.8232], ["O", 0.6549, 0.6329, 0.9081], ["O", 0.1098, 0.3079, 0.8073]]}, "definitions": "The barrier for holes is the channel's valence edge less the insulator's, and that for electrons is the insulator's conduction edge less the channel's. By our own rule, the glass's valence edge passes over one filled level for every 20 anions, which in oxides usually puts it 0.2 to 0.7 eV under the highest, and with nitrogen can put it further. Its conduction edge passes over up to as many empty levels that are spread over fewer than ten atoms.", "run_times": ["r²SCAN and HSE06 on the channel's crystal (4 atoms): 11 s on 16 vCPUs (Intel Xeon).", "melt, quench and vibrations of the glass with PET-MAD, 6 runs (107 atoms): 1,972 to 2,102 s each on 4 vCPUs (AMD EPYC).", "r²SCAN relaxation of the glass in the DFT code, 6 runs (107 atoms): 187 to 1,146 s each on 16 vCPUs (AMD EPYC, Intel Xeon).", "levels of the glass in the DFT code, once with HSE06 and twice with dielectric-dependent PBE0, 6 runs (107 atoms): 438 to 674 s each on 16 vCPUs (AMD EPYC, Intel Xeon).", "melt and quench of the insulator on the channel with PET-MAD, 10 runs (290 atoms): 665 to 1,755 s each on 16 vCPUs (AMD EPYC, Intel Xeon).", "r²SCAN relaxation of the stack in the DFT code, 10 runs (380 atoms): 448 to 1,219 s each on 16 vCPUs (AMD EPYC, Intel Xeon)."]}